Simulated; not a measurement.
{"formula": "Hf3FeZn", "space_group": "Fmmm", "property": "magnetic ground state among collinear orders", "method": {"name": "r²SCAN", "program": "dft", "known_error": "On metals of V to Ni other than oxides and halides in our tests, it told rightly whether a magnet has a net moment or is an antiferromagnet in 82 of 96, made strong magnets' net moments 14% too large on average, and gave moments to 13 of 22 that have no magnetic order. Its competing phases and elements may have used any of our builds. Put on one zero, their energies agreed within 0.13 meV per atom in nine of ten, but about one magnetic run in fifty ended in another state."}, "notes": ["The values leave out spin–orbit coupling.", "r²SCAN puts the magnetic metals Cr, Fe and Co too low in energy beside many of their compounds, so one that has been made can seem unstable, most of all where that element is among its competing phases."], "values": {"magnetic_order": "none", "kind_of_order_is_decided_in_this_method": true, "net_moment_μB_per_formula_unit": 0.0}, "structure": {"cell": {"a": 5.695, "b": 8.842, "c": 14.591}, "sites": [["Hf", "8i", 0, 0, 0.1983], ["Hf", "16m", 0, 0.1792, 0.3876], ["Fe", "8f", 0.25, 0.25, 0.25], ["Zn", "8g", 0.2031, 0, 0]], "relaxed_in": "r²SCAN", "starting_structure": "a calculated one from the Alexandria database"}, "ground_state": {"method": "r²SCAN", "program": "dft", "energy_above_hull_meV_per_atom": 143}, "notes_on_the_results": {"notes": ["No lower state came from starting with parallel or opposed spins. The first, coarse run had moments, which died in the relaxation."]}}